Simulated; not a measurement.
{"formula": "LiSrP3O9", "space_group": "P-1", "property": "surface energy and band edges", "of": {"face": "(0 1 1)", "termination": "Li, with half a plane of O at 0.80 Å, SrO at 1.42 Å and O at 1.74 Å beneath it as cut"}, "method": {"name": "r²SCAN on a slab, with HSE06 for the band edges that are marked so", "program": "dft", "known_error": "In our tests on ten faces, ionisation energies were on average 0.4 eV off in HSE06 and 0.8 in r²SCAN, and up to 1.1 and 1.7 too low (MgO), and seven faces' affinities 0.3 and 0.4 eV off on average, and up to 0.9 and 1.2; the surface energy is untested."}, "notes": ["The band edges are the crystal's own, and leave out the face's states in the gap.", "The cut isn't flat, but goes round some atoms.", "The slab is bare and stoichiometric. A learned potential (PET-OMat) chose its cut and starting positions, from which r²SCAN relaxed it, with its middle held. A reconstruction may have been missed.", "The remaining notes are on the crystal's structure and ground state.", "The gap in r²SCAN is typically 20 to 30% too narrow, by our tests."], "caution": "Some of these results are doubtful; see the notes after them.", "values": {"surface_energy_J_per_m2": 0.6, "ionisation_energy_eV": 6.73, "electron_affinity_eV": 0.26, "ionisation_energy_hse06_eV": 7.59, "electron_affinity_hse06_eV": -0.05, "gap_at_face_eV": 5.91, "empty_surface_states_below_conduction_bottom_eV": 0.55, "tensile_surface_stress_averaged_over_directions_N_per_m": -0.5, "outer_atoms_move_out_from_slab_middle_A": {"Li": -1.0}}, "structure": {"cell": {"a": 6.783, "b": 7.196, "c": 7.388, "alpha": 83.48, "beta": 80.36, "gamma": 81.47}, "sites": [["Li", "2i", 0.034, 0.1754, 0.1743], ["Sr", "2i", 0.4834, 0.7721, 0.8487], ["P", "2i", 0.0878, 0.6145, 0.2166], ["P", "2i", 0.2708, 0.8445, 0.4418], ["P", "2i", 0.3501, 0.2858, 0.7668], ["O", "2i", 0.1238, 0.749, 0.0493], ["O", "2i", 0.1459, 0.3555, 0.6905], ["O", "2i", 0.1501, 0.4087, 0.2036], ["O", "2i", 0.181, 0.6715, 0.3849], ["O", "2i", 0.2082, 0.8561, 0.6434], ["O", "2i", 0.2437, 0.014, 0.3089], ["O", "2i", 0.3354, 0.1154, 0.902], ["O", "2i", 0.4329, 0.4408, 0.835], ["O", "2i", 0.4887, 0.2313, 0.5754]], "relaxed_in": "r²SCAN", "starting_structure": "a measured one from the Crystallography Open Database", "slab": {"atoms": 84, "thickness_A": 16.0, "surface_cell": {"a": 6.78, "b": 9.71, "gamma": 91.0}}}, "ground_state": {"method": "r²SCAN", "program": "dft", "energy_above_hull_meV_per_atom": 0, "magnetic_order": "none"}, "notes_on_the_results": {"notes": ["Relaxing moves Li atoms by up to 1.6 Å, so the values are of a face that has rearranged, and may no longer end as it was cut.", "The lowest of the face's empty states lies only 0.81 eV under the vacuum level, and so may reach well outside the face.", "The gap is wider than any in our tests, so the band edges may be off by more than in those.", "The cut breaks 12.1 Sr–O (2.47 to 3.11 Å) and 6.1 Li–O (2.02 to 2.09 Å) bonds per nm², besides 3.0 Li–O (2.64 Å) contacts, for the two new faces together."]}, "run_times": {"this_property": ["The learned potential PET-OMat, first guess at the structure, which DFT may not use (28 atoms): 14 s on 4 vCPUs (Intel Xeon).", "The learned potential PET-OMat, screening and relaxations of candidate slabs, 4 runs: from 5.3 min (at most 128 atoms, 1 face) to 24 min (at most 128 atoms, 13 faces) on 16 vCPUs (AMD EPYC), summing to 46 min.", "r²SCAN relaxation in a fixed cell, 8 runs (cell with vacuum): from 32 s (56 atoms, 9 k-points, 10 steps) to 50 s (56 atoms, 9 k-points, 15 steps) on 16 vCPUs, summing to 5.7 min.", "r²SCAN single point, 15 runs: from 5 s (28 atoms, 36 k-points) to 30 s (84 atoms, 9 k-points, cell with vacuum) on 16 vCPUs, summing to 3.9 min.", "r²SCAN single point with band energies, 4 runs (84 atoms, 9 k-points, cell with vacuum): from 52 s to 65 s (both of those: bands at 20 k-points) on 16 vCPUs (AMD EPYC), summing to 3.8 min.", "r²SCAN single point with band energies, 2 runs (28 atoms, bands at 1 k-point): 13 s (16 k-points) and 13 s (3×3×3 k-mesh) on 4 vCPUs.", "HSE06 single point with band energies (28 atoms, 16 k-points, bands at 1 k-point): 24 s on 16 vCPUs (AMD EPYC).", "HSE06 single point, 4 runs (56 atoms, 4 k-points, cell with vacuum): 41 to 51 s each on 16 vCPUs (AMD EPYC), summing to 3.0 min.", "Together these used 17 vCPU-hours.", "These runs were for 4 cuts of its faces together."]}}